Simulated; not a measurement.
{"formula": "C12H14O2S", "space_group": "P2_1", "property": "effective masses", "method": {"name": "r²SCAN+rVV10 without spin–orbit coupling or phonons, as the bare bands' conductivity masses, averaged over each edge's carriers at 300 K", "program": "The DFT code and BoltzTraP2 26.3.1"}, "notes": ["A carrier's mass is the harmonic mean over directions.", "The distance to the next band is the least at one k-point, among the states within 0.1 eV of the edge.", "A density-of-states mass gives the effective density of states at 300 K, and can lie under the conductivity mass where a band isn't parabolic.", "Values are capped at 50 mₑ. A heavier mass is only rough, and the interpolation's noise can make it far too light.", "Coordinates of k are in the reciprocal axes of the conventional cell.", "The remaining notes are on the crystal's structure and ground state.", "In a crystal of molecules, the gap in r²SCAN+rVV10 was typically 35 to 45% narrower than by G₀W₀ in our tests."], "caution": "Some of these results are doubtful; see the notes after them.", "values": {"electron_mass_mₑ": 2.8, "electron_masses_by_direction_mₑ": {"along b": 1.1, "along a": 6.0, "normal to the ab plane": "over 50"}, "electron_density_of_states_mass_mₑ": 6.4, "effective_density_of_conduction_states_at_300_K_per_cm3": 4.1e+20, "conduction_bottom_at": "near k = (0.46, 0.47, −0.06)", "distance_to_the_next_conduction_band_eV": 0.0, "hole_mass_mₑ": 9.1, "hole_masses_by_direction_mₑ": {"at 2° from a": 4.5, "along b": 11, "at 2° from the normal to the ab plane": "over 50"}, "hole_density_of_states_mass_mₑ": 6.8, "effective_density_of_valence_states_at_300_K_per_cm3": 4.5e+20, "valence_top_at": "zone-boundary point k = (0.5, 0, 0)", "distance_to_the_next_valence_band_eV": 0.04}, "structure": {"cell": {"a": 8.202, "b": 5.803, "c": 11.081, "beta": 105.36}, "sites": [["C", "2a", 0.0109, 0.016, 0.2501], ["C", "2a", 0.0074, 0.8192, 0.1613], ["C", "2a", 0.0026, 0.9223, 0.615], ["C", "2a", 0.1412, 0.2856, 0.4152], ["C", "2a", 0.1351, 0.6526, 0.7746], ["C", "2a", 0.1483, 0.0827, 0.3503], ["C", "2a", 0.1435, 0.8522, 0.708], ["C", "2a", 0.1623, 0.6768, 0.1668], ["C", "2a", 0.295, 0.7918, 0.1101], ["C", "2a", 0.3666, 0.0172, 0.1735], ["C", "2a", 0.4347, 0.6162, 0.1131], ["C", "2a", 0.4588, 0, 0.3115], ["H", "2a", 0.0046, 0.0822, 0.565], ["H", "2a", 0.1183, 0.5192, 0.1143], ["H", "2a", 0.2499, 0.3335, 0.4904], ["H", "2a", 0.2235, 0.6268, 0.2636], ["H", "2a", 0.2413, 0.5974, 0.8499], ["H", "2a", 0.2317, 0.8355, 0.0127], ["H", "2a", 0.2577, 0.9547, 0.7291], ["H", "2a", 0.2677, 0.1481, 0.1591], ["H", "2a", 0.3855, 0.4713, 0.0516], ["H", "2a", 0.4579, 0.0828, 0.1255], ["H", "2a", 0.4373, 0.3761, 0.6709], ["H", "2a", 0.4596, 0.1935, 0.9154], ["H", "2a", 0.5065, 0.1683, 0.35], ["H", "2a", 0.4834, 0.5478, 0.2079], ["O", "2a", 0.1233, 0.2785, 0.9196], ["O", "2a", 0.4181, 0.0139, 0.5407], ["S", "2a", 0.333, 0.9073, 0.4168]], "relaxed_in": "r²SCAN+rVV10", "starting_structure": "a measured one from the Crystallography Open Database"}, "ground_state": {"method": "r²SCAN+rVV10", "program": "dft", "energy_above_hull_meV_per_atom": 178, "magnetic_order": "none"}, "notes_on_the_results": {"notes": ["Electrons, whose edge lies at a point near k = (0.46, 0.47, −0.06): 1.11 mₑ along b, 6.00 along a and 230 normal to the ab plane, with a harmonic mean of 2.80. Their density-of-states mass, with all bands and valleys, is 6.43 mₑ. At the edge's own wavevector, the next band lies 0.02 eV higher. Among the states within 0.1 eV of the edge, that vertical distance falls to zero.", "Holes, whose edge lies at the zone-boundary point k = (0.5, 0, 0): 4.48 mₑ at 2° from a, 10.8 along b and 72 at 2° from the normal to the ab plane, with a harmonic mean of 9.09. Their density-of-states mass, with all bands and valleys, is 6.82 mₑ. At the edge's own wavevector, the next band lies 0.20 eV lower. Among the states within 0.1 eV of the edge, that vertical distance falls to about 0.04 eV.", "The remaining notes are on the crystal's structure and ground state.", "Its volume ends 6% smaller than in the measured structure from which it began. The calculation leaves out thermal and zero-point expansion."], "on_the_method": {"known_error": "We have no test on crystals of molecules or on bands as narrow as its holes', whose masses depend strongly on the functional, and whose real carriers often hop as small polarons."}}, "run_times": {"this_property": ["r²SCAN+rVV10 single point with band energies, 6 runs (58 atoms, 24 k-points): from 11 s (bands at 33 k-points) to 2.6 min (bands at 320 k-points) on 16 vCPUs, summing to 5.0 min.", "BoltzTraP2, band interpolation and Boltzmann transport (58 atoms, 5 bands, 449 irreducible k-points): 3 s on 4 vCPUs (AMD EPYC).", "Together these used 80 vCPU-minutes."]}}